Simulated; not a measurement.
{"title": "Selective deposition: Hf(NMe₂)₄ [tetrakis(dimethylamido)hafnium] on a layer of the inhibitor IMe [1,3-dimethylimidazol-2-ylidene] on bare Cu(111)", "layer": {"each_molecule_binds_by": "IMe → C₅H₇N₂* + ½ H₂", "molecules_in_the_full_cell": 5, "molecules_per_nm2": 3.4, "note": "The layer is taken as given here, whether or not it would form and last at a process's temperature."}, "notation": "A star marks what is bound to the surface, and an inhibitor's group is written as its formula in square brackets.", "series": [{"series": "Selective deposition: Hf(NMe₂)₄ [tetrakis(dimethylamido)hafnium] on a layer of IMe [1,3-dimethylimidazol-2-ylidene] on each surface", "what_changes": "the surface"}, {"series": "Selective deposition: each precursor on a layer of IMe [1,3-dimethylimidazol-2-ylidene] on bare Cu(111)", "what_changes": "the precursor"}, {"series": "Selective deposition: Hf(NMe₂)₄ [tetrakis(dimethylamido)hafnium] on a layer of each inhibitor on bare Cu(111)", "what_changes": "the inhibitor"}], "method": {"slab": "The slab was cut from the bulk crystal, with 4 atomic layers. The lowest 2 are held at the bulk's places. Its pattern was then repeated in a wider cell. Learned potentials proposed the layer's packing. For this record DFT relaxed all but the 54 held atoms of the slab's 178 (Cu₁₀₈C₂₅H₃₅N₁₀), in a periodic cell of 13.08 by 13.08 Å at 120° (1.48 nm²) that is 30 Å high. Those atoms and that height are the full layer's.", "dft": "Plane-wave PAW DFT, with a cutoff of 510 eV (around which the plane waves fade out), a 2×2 mesh of k-points shifted from Γ by 0.5 and 0.5 of a step, Gaussian smearing of 0.2 eV and a dipole correction. Each gas is one molecule in a box, at the same cutoff. Structures were converged on r²SCAN+rVV10's own forces, to 0.05 eV/Å, or at worst 0.1, unless a doubt says otherwise, by our optimiser, in which a learned potential only chooses the next point. Each energy is then a single point with a search for lower electronic states, magnetic ones included. The values in optB88-vdW and rev-vdW-DF2 are such single points on r²SCAN+rVV10's structures, and not those methods' own minima or saddles. The values on a finer k-mesh are single points on the same structures.", "search": "The structures were proposed by the potential PET-MAD (PET-MAD-S 1.6, learned from r²SCAN without spin), with D3(BJ) added. For binding, the whole precursor was dropped on the layer from up to 26 starts, and the lowest were briefly annealed with the layer. A reaction's own start counts as bound too, unless the potential's way in to it has a hump that would hinder it. A lower start behind such a hump is noted, or listed as a reaction if it binds by over 1.8 eV. Each search's energies count from the lowest, in DFT, of a few forms of the layer alone, among them any lower one that it had itself made. These reactions were searched, unless a note says otherwise: up to three sorts with the face itself, at the roomiest places that the layer leaves, and the likeliest of a few sorts of attack on the inhibitor. For each, the precursor was lowered into the layer from up to 26 starts, held with its bonds half made, and annealed. The lowest structures were climbed to saddles, or scanned along those bonds. Where the top was low, the precursor was also drawn back out by stages, to look for a higher point on its way in. DFT then converged the best path's top and its products, but didn't follow the path between them. A saddle has a negative curvature in DFT along the reacting bonds, and may have soft unstable motions besides. Where none was reached, the top is a structure that springs held, without the springs' energy, which can lie above or below the true saddle. Where the way in has a top too, the values are for the one whose free energy at 500 K is estimated to be higher, and each rate takes whichever is higher by its own method and temperature. A second learned potential also annealed some of the best structures, and its structure is used where DFT found that clearly lower. A lower pose or path, or another reaction altogether, may exist.", "warnings": "The optimiser's points go through the program's interface for dynamics, which can warn of a trajectory's energy whenever the search jumps to an unrelated structure. A real change of electronic state at a given structure shows against its single point, and is then listed as a doubt.", "states": "All of these are r²SCAN+rVV10's, unless a key names another method. An atom's number is its place in the cell, and a bonded neighbour is any atom within about 1.3 times the sum of the covalent radii, which at a saddle can be a mere contact. Energies count from the surface before the step, with any arriving gas far away. Atoms' moments are Hirshfeld's. The dipole is the whole cell's, and is positive where its positive end is on top. The room above a site is the mean distance to the inhibitors' nearest heavy atom from points 1.5, 3 and 4.5 Å above it, each counted up to 6 Å. Positions are those of the precursor and the atoms that hold it, with the vacuum along +z.", "rates": "Rates are by transition-state theory, from each named method's energies on r²SCAN+rVV10's structures, with a value for each temperature. The spread is the range of the methods' logarithms. rev-vdW-DF2 and optB88-vdW are close kin, so their agreement shows little. Gases are ideal, with their translation, rigid rotation, symmetry number and spin. Estimated vibrations come from a rule of ours, which turns a gas's rigid motions into soft vibrations and is fitted to calculated ones, so their prefactors are only typical ones. On 919 calculated states, most of them outside that fit, it misses the free energy's thermal part by 12% on average (about 13-fold in a rate at 280 °C), and by far more with bulky ligands, so it's shifted to match a like calculated state where there is one. For a bulky precursor that is bonded or reacting on an insulator's layer, that shift instead comes from fits of ours to how tightly its structure is held, made on about 4,000 calculated states. With each face left out in turn, they miss those states' thermal part by 5% on average (about threefold in a rate at 250 °C). They're less sure in the most crowded states, and at a top that is no saddle. On a conductor's layer the same fits are used, and are less sure, since they were made on insulators. They're corrected there by half of their mean miss on the clean face, for that precursor or else for others. Every site is taken to cover 0.2 nm², to match the calculated one, to ignore its neighbours and to trap each molecule that strikes it while it's empty. Desorption follows from that by detailed balance. “At once” marks a constant over kT/h, about 10¹³ s⁻¹, where this theory fails and no spread is given. A reaction's rate is how fast an unreacted site is converted for good, if that were its only reaction. A product can fall back until its by-product leaves, or until a further step uses it up, which is assumed to take a second. Only the time that a site spends unreacted is counted, so a rate can exceed that step's. An H atom that splits off an arriving molecule on a metal is assumed not to return. The rate includes the wait for a molecule, so it can't exceed the collisions, and methods that all reach that limit may still differ on the barrier. Tunnelling, other conformers and a weakly bound molecule's free gliding are left out, so the spread isn't the whole error. These are single steps on an ideal face, and not rates of growth."}, "known_errors": ["This method's transition states missed our check against measurements: r²SCAN+rVV10 put 18 of 19, mostly of small molecules on silicon and metals, lower against the gas than experiments do, and was off by 0.38 eV on average (76% of their mean size, or 3.7 decades in a rate at 250 °C), and rev-vdW-DF2 by 0.30 eV (59%). A second check judged r²SCAN+rVV10's mean errors by pass marks that we fixed beforehand. Its measurements are mostly of small molecules, and its desorptions mostly of weakly bound ones, near 200 K. The 55 free-energy barriers to desorption from metals were 22% off, mostly too high, which passes, but is no better than guessing one value for all (rev-vdW-DF2 was 30% off, mostly too low, and misses). Without Au and Ag r²SCAN+rVV10's error is 32%, which would miss. The 31 on bare oxides and graphite were 18% off, which passes (rev-vdW-DF2 was 29% off, and misses). The 20 prefactors of desorption were 1.5 decades off, mostly too high, which only just passes, but is no better than guessing one value for all. The 16 free-energy barriers to a first reaction on metals were 26% off, mostly too low, which misses (rev-vdW-DF2 was 26% off, mostly too low, and misses). The 14 free-energy barriers to a layer's decomposition on metals were 51% off, mostly too high, which misses, and is no better than guessing one value for all (rev-vdW-DF2 was 50% off, and misses). The worst was four times too high, in a perfect layer that left its fragments no free site, and 3 more layers gave no value. The 10 chances that a precursor reacts at a collision were 4.2 decades off, too high in 8, which misses, and is no better than guessing one value for all (rev-vdW-DF2 was 4.0 decades off, too high in 8, and misses). About half of those references are our estimates from the dose that saturates a face, whereas the calculation is for its best site. The 12 chances that H₂ or CH₄ reacts at a collision with a metal were 1.6 decades off, too high in 12, which passes (rev-vdW-DF2 was 1.0 decades off, too high in 10, and passes). The 43 full layers' densities were 27% off, which misses. On metals the outcome was right for 42 of 43 molecules that react on heating, and 18 of 27 that leave whole, which misses. Another 5 of its slowest cases hadn't ended. No rate was checked for a precursor of Mo, Ru or Hf, on a native oxide, or for any precursor on a layer.", "The layer is one packing in a small periodic cell, on an ideal slab, and a missing molecule repeats in every cell. A real layer has a range of gaps, and boundaries and dirt, and can spread aside to make room. A co-reactant can also change it, as by hydrolysing a silane's remaining ligands. So these numbers don't say whether a real film grows. No barrier in a layer has been checked against a measurement.", "Forty cases on layers were searched again, from another seed and with twice the effort. In r²SCAN+rVV10, 76 bound states moved by 0.06 eV on average (5% of the binding), and three were lower by 0.2 to 0.9 eV. 126 reactions' tops moved by 0.15 eV (13% of their mean distance from the gas's level): 12 were lower by 0.2 to 1.3 eV, and 14 higher by 0.2 to 1.0. So the fastest rate at 250 °C moved over a hundredfold on 17 of 75 faces. Both searches share their potentials and their rules for sites, and can miss the same path.", "Outside the rates, energies are electronic ones, extrapolated to no smearing, with no zero-point, thermal or entropy terms and no spin–orbit coupling. They hold for this slab and coverage, and the slab's size wasn't varied for this case.", "These are calculated steps on ideal slabs, and no forecast of whether or where a film grows, even where the methods agree. A rule that we built on such steps called 22 of 50 published cases of selective deposition rightly (44%), where always saying “no selectivity” gets 25."], "on_the_full_layer": {"the_layer_alone": {"room_above_the_roomiest_site_Å": 2.6, "work_function_eV": 1.78, "dipole_e_Å": 2.6}, "binding": {"value": {"quantity": "adsorption energy of the whole precursor, which is negative where it binds", "eV": {"r²SCAN+rVV10": -0.77, "optB88-vdW": -0.94, "rev-vdW-DF2": -0.61, "r²SCAN+rVV10 on a finer k-mesh": -0.77}, "agreement": "The slab's 3 methods with dispersion agree on the sign, and span 0.33 eV, or 43% of r²SCAN+rVV10's value."}, "held_by": "no bond or hydrogen bond, going by distances", "shortest_distances_Å": {"its Hf to an inhibitor's H": 3.15}, "height_of_its_Hf_above_the_undisturbed_layer's_highest_heavy_atom_Å": 3.1, "bader_charge_of_the_bound_molecule_e": -0.01}, "reactions": [{"sort": "scission of one of its C–H bonds", "equation": "Hf(NMe₂)₄ → C₈H₂₃HfN₄* + H*, by C–H scission", "outcome": "DFT converged a saddle, which in the learned potential leads from the whole precursor to the products.", "doubts": ["Some of these results are doubtful; see the notes after them."], "values": [{"quantity": "energy of the saddle, from the layer and the gas apart", "eV": {"r²SCAN+rVV10": 1.04, "optB88-vdW": 1.06, "rev-vdW-DF2": 1.38, "r²SCAN+rVV10 on a finer k-mesh": 1.05}, "agreement": "The slab's 3 methods with dispersion agree on the sign, and span 0.34 eV, or 33% of r²SCAN+rVV10's value."}, {"quantity": "barrier, from the bound precursor to the saddle", "eV": {"r²SCAN+rVV10": 1.81, "optB88-vdW": 2.0, "rev-vdW-DF2": 1.99, "r²SCAN+rVV10 on a finer k-mesh": 1.82}, "agreement": "The slab's 3 methods with dispersion span 0.19 eV, or 10% of r²SCAN+rVV10's value."}, {"quantity": "reaction energy with all the products on the surface, from the layer and the gas apart", "eV": {"r²SCAN+rVV10": 0.41, "optB88-vdW": 0.36, "rev-vdW-DF2": 0.62, "r²SCAN+rVV10 on a finer k-mesh": 0.43}, "agreement": "The slab's 3 methods with dispersion agree on the sign, and span 0.26 eV, or 63% of r²SCAN+rVV10's value."}], "states": [{"state": "the reaction's top", "energy_eV": 1.04, "lengths_Å": {"C180–H184": 2.06, "H184–Cu93": 1.79, "C180–Cu92": 3.33}, "height_of_its_Hf_above_the_undisturbed_layer's_highest_heavy_atom_Å": 1.7, "bonded_neighbours_Å": {"Cu92": "H184 1.70, 9 Cu at 2.44 to 2.55", "Cu93": "H184 1.79, 9 Cu at 2.45 to 2.56", "C180": "H183 1.08, H185 1.08, N181 1.37", "H184": "Cu92 1.70, Cu93 1.79"}, "bader_charges_e": {"Cu92": 0.09, "Cu93": 0.09, "C180": 0.42, "H184": -0.24}, "moments_muB": {"cell": 0.71, "Cu92": 0.0, "Cu93": 0.0, "C180": 0.38, "H184": -0.01}, "work_function_eV": 1.84, "dipole_e_Å": 2.55}, {"state": "the products on the surface", "energy_eV": 0.41, "lengths_Å": {"C180–H184": 4.55, "H184–Cu93": 1.73, "C180–Cu92": 5.82}, "height_of_its_Hf_above_the_undisturbed_layer's_highest_heavy_atom_Å": 2.7, "bonded_neighbours_Å": {"Cu92": "H184 1.73, 9 Cu at 2.44 to 2.56", "Cu93": "H184 1.73, 9 Cu at 2.48 to 2.56", "C180": "H183 1.10, H185 1.10, N181 1.42, Hf179 2.31", "H184": "Cu88 1.73, Cu93 1.73, Cu92 1.73"}, "bader_charges_e": {"Cu92": 0.11, "Cu93": 0.13, "C180": 0.02, "H184": -0.32}, "moments_muB": {"cell": 0.33, "Cu92": 0.0, "Cu93": 0.0, "C180": 0.11, "H184": 0.0}, "work_function_eV": 3.36, "dipole_e_Å": 1.31}], "positions_Å": {"the reaction's top": "Cu92 5.08 1.29 12.16; Cu93 7.21 2.49 12.15; Hf179 4.62 1.34 18.23; C180 5.31 2.38 15.30; N181 5.65 2.01 16.57; C182 6.85 2.63 17.09; H183 5.63 3.36 14.96; H184 5.98 2.08 13.37; H185 4.36 2.02 14.91; H186 7.75 2.29 16.56; H187 6.99 2.38 18.16; H188 6.80 3.72 17.01; C189 2.32 0.02 16.96; N190 2.65 1.04 17.93; C191 1.51 1.60 18.61; H192 1.75 0.40 16.10; H193 3.23 -0.45 16.56; H194 1.72 -0.78 17.42; H195 1.83 2.30 19.38; H196 0.90 0.81 19.09; H197 0.84 2.13 17.92; C198 6.70 -0.71 19.34; N199 5.31 -0.40 19.07; C200 4.45 -1.45 19.57; H201 6.90 -0.78 20.42; H202 7.36 0.06 18.93; H203 7.00 -1.67 18.89; H204 4.65 -2.42 19.09; H205 4.57 -1.59 20.66; H206 3.40 -1.20 19.39; C207 5.18 4.10 19.75; N208 4.68 2.75 19.71; C209 4.23 2.31 21.02; H210 5.51 4.42 18.76; H211 4.41 4.81 20.08; H212 6.03 4.20 20.44; H213 3.85 1.29 20.98; H214 5.04 2.34 21.76; H215 3.42 2.95 21.40"}, "notes_on_the_results": {"doubts": ["Its product has a HfC₈H₂₃N₄ with no bond to the face or the layer. Whether that would stay wasn't calculated.", "The search moved inhibitors by up to 2.1 Å across the face, and the energies include that. No barrier to those moves was calculated, so the layer may block more than this shows.", "The single point of the reaction's top lies 0.07 eV below the run that made its structure, so the two are probably in different electronic states."]}}, {"sort": "scission of its Hf–NMe₂ bond", "equation": "Hf(NMe₂)₄ → Hf(NMe₂)₃* + NMe₂*"}], "not_searched": ["No attack on the inhibitor was searched, since none of the usual sorts suits it and this precursor."], "rates": {"celsius": [150, 250, 350], "gas_pressure_Pa": 10, "log10_collisions_with_a_site_per_second": [4.1, 4.1, 4.0], "the_whole_molecule": {"vibrations": "estimated", "entropy_of_adsorption_J_per_mol_K_at_250_C_and_1_bar": -215, "desorption": {"log10_prefactor_per_second_at_250_C": 19.1, "arrhenius_activation_energy_eV_at_250_C": {"r²SCAN+rVV10": 0.65, "optB88-vdW": 0.82}, "log10_rate_constant_per_second": {"r²SCAN+rVV10": [11.3, 12.8, "at once"], "rev-vdW-DF2": ["at once", "at once", "at once"], "optB88-vdW": [9.3, 11.2, 12.4]}}, "log10_share_of_sites_taken_if_it_did_not_react": {"r²SCAN+rVV10": [-7.1, -8.7, -9.7], "rev-vdW-DF2": [-9.0, -10.2, -11.0], "optB88-vdW": [-5.1, -7.1, -8.4], "spread": [3.9, 3.1, 2.6]}}, "reactions": [{"equation": "Hf(NMe₂)₄ → C₈H₂₃HfN₄* + H*, by C–H scission", "note": "By r²SCAN+rVV10 at 150 °C its H could return within a second, so its rate holds only if that H is carried off.", "vibrations": "estimated", "over_its_transition_state_from_the_bound_molecule": {"log10_prefactor_per_second_at_250_C": 11.1, "arrhenius_activation_energy_eV_at_250_C": {"r²SCAN+rVV10": 1.67, "rev-vdW-DF2": 1.85, "optB88-vdW": 1.86}, "log10_rate_constant_per_second": {"r²SCAN+rVV10": [-8.7, -4.9, -2.4], "rev-vdW-DF2": [-10.9, -6.7, -3.9], "optB88-vdW": [-11.0, -6.8, -3.9], "spread": [2.3, 1.9, 1.5]}}, "log10_reverse_rate_constant_per_second": {"r²SCAN+rVV10": [4.1, 5.6, 6.6], "rev-vdW-DF2": [2.6, 4.3, 5.6], "optB88-vdW": [3.3, 4.9, 6.0], "spread": [1.5, 1.3, 1.0]}, "log10_chance_that_a_colliding_molecule_reacts_before_it_leaves": {"r²SCAN+rVV10": [-20.0, -17.7, -16.1], "rev-vdW-DF2": [-24.0, -21.0, -18.9], "optB88-vdW": [-20.3, -17.9, -16.3], "spread": [4.0, 3.3, 2.8]}, "log10_rate_per_site_per_second_if_it_were_the_only_reaction": {"r²SCAN+rVV10": [-15.9, -13.6, -12.1], "rev-vdW-DF2": [-19.9, -16.9, -14.8], "optB88-vdW": [-16.1, -13.9, -12.3], "spread": [4.0, 3.3, 2.7]}}, {"equation": "Hf(NMe₂)₄ → Hf(NMe₂)₃* + NMe₂*"}]}}, "on_the_layer_with_one_molecule_missing": {"the_layer_alone": {"room_above_the_roomiest_site_Å": 2.9, "work_function_eV": 2.14, "dipole_e_Å": 2.32}, "binding": {"value": {"quantity": "adsorption energy of the whole precursor, which is negative where it binds", "eV": {"r²SCAN+rVV10": -1.08, "optB88-vdW": -1.21, "rev-vdW-DF2": -0.84, "r²SCAN+rVV10 on a finer k-mesh": -1.08}, "agreement": "The slab's 3 methods with dispersion agree on the sign, and span 0.37 eV, or 34% of r²SCAN+rVV10's value."}, "held_by": "no bond or hydrogen bond, going by distances", "shortest_distances_Å": {"its H to an inhibitor's H": 2.04}, "height_of_its_Hf_above_the_undisturbed_layer's_highest_heavy_atom_Å": 1.6, "bader_charge_of_the_bound_molecule_e": -0.04}, "reactions": [{"sort": "scission of one of its C–H bonds", "equation": "Hf(NMe₂)₄ → C₈H₂₃HfN₄* + H*, by C–H scission"}, {"sort": "scission of its Hf–NMe₂ bond", "equation": "Hf(NMe₂)₄ → Hf(NMe₂)₃* + NMe₂*", "outcome": "DFT converged a saddle, which in the learned potential leads from the whole precursor to the products.", "doubts": ["Some of these results are doubtful; see the notes after them."], "values": [{"quantity": "energy of the saddle, from the layer and the gas apart", "eV": {"r²SCAN+rVV10": 1.55, "optB88-vdW": 1.54, "rev-vdW-DF2": 1.84, "r²SCAN+rVV10 on a finer k-mesh": 1.56}, "agreement": "The slab's 3 methods with dispersion agree on the sign, and span 0.30 eV, or 19% of r²SCAN+rVV10's value."}, {"quantity": "barrier, from the bound precursor to the saddle", "eV": {"r²SCAN+rVV10": 2.63, "optB88-vdW": 2.75, "rev-vdW-DF2": 2.68, "r²SCAN+rVV10 on a finer k-mesh": 2.63}, "agreement": "The slab's 3 methods with dispersion span 0.12 eV, or 5% of r²SCAN+rVV10's value."}, {"quantity": "reaction energy with all the products on the surface, from the layer and the gas apart", "eV": {"r²SCAN+rVV10": 1.29, "optB88-vdW": 1.32, "rev-vdW-DF2": 1.6, "r²SCAN+rVV10 on a finer k-mesh": 1.3}, "agreement": "The slab's 3 methods with dispersion agree on the sign, and span 0.31 eV, or 24% of r²SCAN+rVV10's value."}], "states": [{"state": "the reaction's top", "energy_eV": 1.55, "lengths_Å": {"Hf165–N176": 2.77, "N176–Cu82": 2.12}, "height_of_its_Hf_above_the_undisturbed_layer's_highest_heavy_atom_Å": 0.7, "bonded_neighbours_Å": {"Cu82": "N176 2.12, 9 Cu at 2.51 to 2.66", "Hf165": "N167 2.02, N185 2.03, N194 2.05, N176 2.77, H181 2.15, H178 2.27, C177 2.44, C175 2.54", "N176": "C177 1.41, C175 1.43, Cu82 2.12, Hf165 2.77"}, "bader_charges_e": {"Cu82": 0.18, "Hf165": 2.35, "N176": -1.1}, "work_function_eV": 1.85, "dipole_e_Å": 2.55}, {"state": "the products on the surface", "energy_eV": 1.29, "lengths_Å": {"Hf165–N176": 3.23, "N176–Cu82": 2.01}, "height_of_its_Hf_above_the_undisturbed_layer's_highest_heavy_atom_Å": 0.9, "bonded_neighbours_Å": {"Cu82": "N176 2.01, 9 Cu at 2.50 to 2.61", "Hf165": "N167 2.02, N185 2.02, N194 2.03, H180 2.24, H181 2.26, H183 2.26, H178 2.29, C177 2.64, C175 2.65", "N176": "C177 1.39, C175 1.39, Cu82 2.01"}, "bader_charges_e": {"Cu82": 0.2, "Hf165": 2.33, "N176": -1.1}, "work_function_eV": 1.55, "dipole_e_Å": 2.79}], "notes_on_the_results": {"doubts": ["The search moved inhibitors by up to 2.4 Å across the face, and the energies include that. No barrier to those moves was calculated, so the layer may block more than this shows."]}}], "not_searched": ["No attack on the inhibitor was searched, since none of the usual sorts suits it and this precursor."], "rates": {"celsius": [150, 250, 350], "gas_pressure_Pa": 10, "log10_collisions_with_a_site_per_second": [4.1, 4.1, 4.0], "the_whole_molecule": {"vibrations": "estimated", "entropy_of_adsorption_J_per_mol_K_at_250_C_and_1_bar": -215, "desorption": {"log10_prefactor_per_second_at_250_C": 19.1, "arrhenius_activation_energy_eV_at_250_C": {"r²SCAN+rVV10": 0.97, "rev-vdW-DF2": 0.73, "optB88-vdW": 1.1}, "log10_rate_constant_per_second": {"r²SCAN+rVV10": [7.5, 9.8, 11.2], "rev-vdW-DF2": [10.4, 12.1, "at once"], "optB88-vdW": [6.0, 8.5, 10.2], "spread": [4.4, 3.6, null]}}, "log10_share_of_sites_taken_if_it_did_not_react": {"r²SCAN+rVV10": [-3.4, -5.7, -7.2], "rev-vdW-DF2": [-6.3, -8.0, -9.1], "optB88-vdW": [-1.9, -4.4, -6.1], "spread": [4.4, 3.6, 3.0]}}, "reactions": [{"equation": "Hf(NMe₂)₄ → C₈H₂₃HfN₄* + H*, by C–H scission"}, {"equation": "Hf(NMe₂)₄ → Hf(NMe₂)₃* + NMe₂*", "note": "By r²SCAN+rVV10 at 150 °C its product mostly falls back, so its rate rests on the assumed further step, and would be higher if that is quicker, as when its parts move apart on the metal or one of them desorbs.", "vibrations": "estimated", "over_its_transition_state_from_the_bound_molecule": {"log10_prefactor_per_second_at_250_C": 10.3, "log10_rate_constant_per_second": {"r²SCAN+rVV10": [-20.8, -14.9, -10.8], "rev-vdW-DF2": [-21.4, -15.4, -11.2], "optB88-vdW": [-22.2, -16.0, -11.8], "spread": [1.4, 1.1, 1.0]}}, "log10_rate_per_site_per_second_if_it_were_the_only_reaction": {"r²SCAN+rVV10": [-32.8, -29.9, -27.8], "rev-vdW-DF2": [-36.4, -32.8, -30.3], "optB88-vdW": [-33.1, -30.1, -28.0], "spread": [3.6, 2.9, 2.5]}}]}}, "run_times": ["annealing of the layer with the learned potential PET-MAD and D3(BJ), 2 runs (164 to 178 atoms): 568 to 615 s each on 16 vCPUs (AMD EPYC, Intel Xeon).", "search for the precursor's poses on the layer with the learned potential PET-MAD and D3(BJ), 2 runs (201 to 215 atoms): 1,137 to 1,324 s each on 16 vCPUs (AMD EPYC, Intel Xeon).", "search for the precursor's reaction in the layer with the learned potential PET-MAD and D3(BJ), 4 runs (201 to 215 atoms): 3,361 to 4,981 s each on 16 vCPUs (AMD EPYC).", "r²SCAN+rVV10 relaxation of a molecule in the DFT code, with the learned potential PET-MAD choosing the steps (37 atoms): 169 s on 16 vCPUs (AMD EPYC).", "r²SCAN+rVV10 single point of a molecule in the DFT code, with a search for lower electronic states, 2 runs (37 atoms): 47 to 62 s each on 16 vCPUs (AMD EPYC).", "r²SCAN+rVV10 relaxation, with the learned potential PET-MAD choosing the steps, 13 runs (164 to 215 atoms): 66 to 2,641 s each on 16 vCPUs (AMD EPYC, Intel Xeon).", "anneals by molecular dynamics, and relaxations with a learned potential, and not DFT, 8 runs (201 to 215 atoms): 153 to 283 s each on one shared H100.", "r²SCAN+rVV10 single point, with a search for lower electronic states, 11 runs (164 to 215 atoms): 1,462 to 14,024 s each on 16 vCPUs (AMD EPYC, Intel Xeon).", "r²SCAN+rVV10 search for a saddle in the DFT code, with the learned potential PET-MAD choosing the steps, 5 runs (201 to 215 atoms): 751 to 13,561 s each on 16 vCPUs (AMD EPYC, Intel Xeon).", "r²SCAN+rVV10 search for a saddle in the DFT code, with the learned potential PET-MAD choosing the steps, 2 runs (201 to 215 atoms): 1,947 to 2,872 s each on 32 vCPUs (AMD EPYC, Intel Xeon).", "r²SCAN+rVV10 single point, with a search for lower electronic states, 2 runs (201 to 215 atoms): 1,162 to 2,617 s each on 32 vCPUs (Intel Xeon).", "r²SCAN+rVV10 held relaxation, with the learned potential PET-MAD choosing the steps (215 atoms): 278 s on 16 vCPUs (AMD EPYC).", "rev-vdW-DF2 single point, with a search for lower electronic states, 6 runs (164 to 215 atoms): 715 to 2,345 s each on 16 vCPUs (AMD EPYC, Intel Xeon).", "optB88-vdW single point, with a search for lower electronic states, 5 runs (164 to 215 atoms): 656 to 1,427 s each on 16 vCPUs (AMD EPYC, Intel Xeon).", "r²SCAN+rVV10 single point, with a search for lower electronic states, 11 runs (164 to 215 atoms): 1,423 to 4,187 s each on 60 vCPUs (Intel Xeon).", "rev-vdW-DF2 single point of a molecule in the DFT code, with a search for lower electronic states (37 atoms): 23 s on 16 vCPUs (AMD EPYC).", "optB88-vdW single point of a molecule in the DFT code, with a search for lower electronic states (37 atoms): 24 s on 16 vCPUs (AMD EPYC).", "a run of the DFT code that needed more memory, 3 runs (201 to 215 atoms): 1,055 to 1,346 s each on 16 vCPUs (AMD EPYC, Intel Xeon).", "rev-vdW-DF2 single point, with a search for lower electronic states, 5 runs (201 to 215 atoms): 653 to 2,299 s each on 32 vCPUs (AMD EPYC, Intel Xeon).", "optB88-vdW single point, with a search for lower electronic states, 6 runs (201 to 215 atoms): 302 to 2,106 s each on 32 vCPUs (AMD EPYC, Intel Xeon)."]}